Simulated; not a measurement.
{"material": "amorphous Si₇₁K₂₉ oxide", "nominal_atomic_percent": {"K": 11.31, "O": 61.01, "Si": 27.68}, "how_its_cells_were_made": "The learned potential PET-MAD-S 1.6 cooled 6 melts of about 100 atoms (starting temperature 3500 to 4400 K) at 77 to 96 K/ps, with its pressure corrected to DFT's, to 45% of their starting temperature, and then to 300 K in a few ps. VASP, in r²SCAN+rVV10 without spin, then relaxed each glass's atoms and volume at 0 K. Springs kept the hot anions from pairing. So fast a quench leaves more disorder than a real glass has, and the composition may really crystallise or unmix.", "cell": "Number 5 of 6. One cell's values scatter about the glass's.", "atoms_in_the_cell": {"K": 10, "O": 59, "Si": 27}, "structure": {"method": "A learned potential's quench, last relaxed in r²SCAN+rVV10 by our DFT code.", "cubic_cell_side_angstrom": 11.534, "positions_angstrom": {"K": [[1.19, 8.08, 0.81], [4.37, 2.34, 0.01], [9.64, 10.06, 7.89], [9.56, 4.26, 4.25], [2.51, 9.69, 4.9], [7.62, 0.27, 4.06], [8.42, 6.51, 7.25], [5.34, 7.73, 10.53], [1.62, 10.67, 9.46], [10.64, 10.86, 2.12]], "O": [[6.96, 7.47, 1.35], [4.67, 8.73, 7.92], [5.9, 10.21, 1.57], [1.39, 3.53, 0.59], [11.22, 3.87, 10.11], [8.62, 9.09, 2.78], [10.13, 1.76, 0.22], [8.79, 5.36, 11.1], [3.48, 10.64, 2.54], [1.24, 4.6, 5.46], [5.7, 5.87, 2.96], [0.31, 6.11, 7.44], [9.93, 7.44, 4.43], [5.0, 8.8, 3.52], [4.26, 4.21, 9.65], [8.34, 5.45, 2.17], [0.4, 8.86, 3.17], [8.13, 9.48, 0.31], [9.62, 7.3, 1.12], [5.13, 1.26, 2.61], [7.38, 0.51, 0.43], [11.32, 5.82, 0.35], [5.65, 3.56, 7.5], [4.45, 3.62, 3.26], [0.01, 1.98, 2.32], [6.07, 10.34, 10.45], [0.56, 8.78, 8.0], [1.91, 5.26, 10.34], [7.32, 8.82, 7.87], [8.97, 1.95, 2.71], [4.88, 7.41, 5.68], [7.77, 4.23, 6.0], [3.5, 1.27, 4.31], [7.33, 7.88, 4.67], [4.97, 6.14, 8.03], [3.84, 0.23, 9.96], [11.27, 1.34, 9.29], [0.52, 6.18, 3.5], [3.86, 8.45, 1.05], [10.19, 4.07, 1.5], [2.53, 1.54, 1.86], [1.96, 2.79, 9.43], [7.67, 2.98, 11.06], [2.49, 4.66, 7.76], [0.18, 3.42, 7.57], [2.66, 7.28, 7.16], [6.77, 4.96, 9.47], [6.33, 5.04, 0.52], [0.8, 7.8, 5.52], [5.21, 4.84, 5.36], [10.91, 10.85, 10.92], [8.83, 0.81, 9.8], [5.85, 9.81, 5.79], [3.15, 5.79, 3.94], [5.94, 2.36, 5.11], [5.7, 11.09, 8.0], [9.1, 9.91, 5.24], [1.7, 3.8, 3.13], [6.22, 1.35, 9.78]], "Si": [[7.58, 1.43, 10.63], [7.42, 4.56, 10.92], [6.86, 10.51, 0.31], [1.38, 2.72, 1.99], [3.58, 0.67, 2.76], [6.03, 9.61, 7.45], [4.56, 9.4, 2.06], [0.01, 7.66, 4.1], [1.03, 4.72, 7.04], [1.03, 7.59, 7.13], [5.31, 11.52, 9.52], [0.34, 2.8, 9.08], [10.33, 0.7, 10.53], [8.79, 8.65, 4.38], [9.68, 5.6, 0.96], [4.84, 2.21, 3.95], [6.28, 3.77, 5.99], [4.63, 5.11, 3.9], [1.66, 5.14, 4.0], [5.42, 4.69, 8.6], [6.84, 5.91, 1.82], [5.83, 8.47, 4.87], [10.04, 2.45, 1.7], [2.67, 4.25, 9.31], [8.38, 8.29, 1.39], [4.26, 7.35, 7.18], [0.62, 4.64, 11.2]]}}, "density": {"method": "The volume that VASP's r²SCAN+rVV10 gave after the learned potential's quench.", "known_error": "It was 4% from the measured density (root mean square) in 45 oxide glasses and dense films.", "g_per_cm3": 2.27}, "thermal_conductivity": {"method": "Calculated by the harmonic theory of Allen and Feldman, in r²SCAN+rVV10 without spin, by our plane-wave PAW DFT code. That relaxed the cell's atoms again at its volume, to 0.003 eV/Å, and found its force constants by perturbation theory, at 500 eV and Γ. They were interpolated to 4×4×4 wavevectors, with the long-ranged forces of the Born charges. A mode's diffusivity sums its couplings to the others by the heat flux, and we gave that sum's delta function a Gaussian's standard deviation of 1.4 meV, which is four spacings of the lower half of the modes. The modes have Bose–Einstein statistics, and the structure is frozen at every temperature. Anharmonicity, the long free paths of sound waves, any electrons' heat and a film's interfaces are left out.", "known_error": "It usually reads low, and it failed its check on films. For about 55 bulk oxide glasses at room temperature, it gave a median 0.8 of the measured value, and 0.65 to 1.1 for eight in ten. About a quarter of those were measured as diffusivities, which we multiplied by our own heat capacities. For 19 oxide and nitride films the median was 0.8 too, but that range was 0.5 to 1.6, and it predicted the changes between one laboratory's films no better than assuming none. In–Zn and In–Ga–Zn oxides read 0.45 to 0.75, and no oxide of Hf or Zr could be checked. Other temperatures are nearly unchecked, and the cold values can be much lower still, as Si₃N₄'s was at 100 K.", "at_300_k_w_per_m_k": 0.677, "along_x_y_and_z_at_300_k_w_per_m_k": [0.686, 0.595, 0.75], "by_temperature_w_per_m_k": {"100 K": 0.373, "150 K": 0.49, "200 K": 0.572, "250 K": 0.631, "300 K": 0.677, "400 K": 0.74, "500 K": 0.781, "600 K": 0.808}}, "dielectric_response": {"method": "Perturbation theory in r²SCAN+rVV10 by our DFT code, on a shifted 2×2×2 mesh, with the ions' part from the harmonic modes at Γ. One soft mode can dominate that part in a cell.", "known_error": "These weren't themselves checked against measurements. In 356 oxide cells both constants were a median 2% above those of a method in VASP, whose static constant erred by about 25% against measured oxides. That one was 1.6 to 1.8 times too high for five of nine films with much La or Zr, and only 0.4 to 0.6 of the four highest measured constants, those of Nb₂O₅, SrTa₂O₆, LaLuO₃ and a bismuth borate.", "electronic_dielectric_constant": 2.17, "static_dielectric_constant": 5.58, "mean_born_charges_e": {"K": 1.17, "O": -1.59, "Si": 3.04}}, "run_times": ["r²SCAN+rVV10 relaxation, perturbation theory with a field and Allen–Feldman sums in our DFT code (96 atoms): 405 s on 16 vCPUs (AMD EPYC)."]}